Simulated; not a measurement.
{"material": "amorphous Sb₂₃Si₆Se₇₁", "family": "chalcogenide glasses", "design": {"Ge": 0, "As": 0, "Sb": 23, "Si": 6, "Ga": 0, "chalcogens": {"Se": 100}}, "nominal_atomic_percent": {"Sb": 23, "Si": 6, "Se": 71.0}, "method": "Two learned potentials were used, both NEPs fitted to r²SCAN-D3. The second is the first, fitted further with 1,739 structures of Sb with S, Se or Te. The first cooled 16 melts of about 400 atoms from 1400 K at 0.5 K/ps in LAMMPS. The second cooled 16 melts of about 400 atoms from 1400 K at 0.5 K/ps in LAMMPS. The melts were cooled under 0.1 GPa, which was then released. The density and the number density are the first potential's, at 300 K, over the 16 of its glasses that stayed amorphous. The neighbours are the second's, at 300 K, over the 16 of its own that stayed amorphous, and its density is given apart, as that hasn't been compared with measurements. The mean coordination counts an atom's neighbours, which lie within 1.18 times the sum of the covalent radii. The neighbours are counted in the same way. The rest are means over small cells of about 79 atoms, which the second potential quenched faster, at its own density. r²SCAN-D3 in the DFT code relaxed the atoms without spin, with the volume held, and HSE06 was run on the result. A gap lies between a cell's highest filled and lowest empty levels at Γ. The gap without tail states leaves about four orbitals per hundred atoms out of each band. The formation energy is from the elements' crystals, with no correction. The quench is many orders of magnitude faster than any real melt's, and the glass has no hydrogen or pores, so a deposited film may be denser or lighter. This composition may crystallise or unmix when it is really melted. The potentials' structures are approximate, which can leave the gaps a little too narrow, and the second's haven't been compared with measurements. No glass with Sb and without Ge was compared with measurements. In such selenides the first potential has given Sb four Se at 2.72 Å, where measured Ge–Ga–Sb–Se glasses have three at 2.58 Å, so its network, and with it the density, may be an artefact.", "check_against_measurements": {"summary": "This method's density was compared with 44 bulk chalcogenide glasses. It was 5% low on average and 12% low at worst, and a change between any two was off by 4.4% (root mean square). Between like glasses of one series it did no better than keeping the volume of an atom constant. The error follows the composition, for a reason that is unchecked. Ge–As–Se glasses with at most 25% Ge and at least 60% Se were 6 to 10% too light and GeS₂ 12%, while selenides with 33 to 40% Ge were within 2%, glasses with Ga within about 3%, and tellurides 0 to 5% too light. The number density is the same quantity over the known mean mass, so it has the same errors. No deposited film was compared, and nor was any gap, formation energy or coordination number.", "properties": {"density": {"bar": "met", "least_change_taken_as_resolved": "13%"}, "number density": {"bar": "met", "least_change_taken_as_resolved": "13%"}}}, "density_g_per_cm3": {"mean": 4.678, "standard_error": 0.008}, "atoms_per_nm3": {"mean": 32.851, "standard_error": 0.056}, "mean_coordination": {"mean": 2.409, "standard_error": 0.004}, "formation_energy_ev_per_atom": {"mean": -0.164, "standard_error": 0.002}, "r2scan_gap_ev": null, "r2scan_gap_without_tail_states_ev": {"mean": 1.665, "standard_error": 0.029}, "hse06_gap_ev": null, "hse06_gap_without_tail_states_ev": {"mean": 2.165, "standard_error": 0.034}, "each_glass_density_g_per_cm3": [4.676, 4.737, 4.653, 4.659, 4.628, 4.663, 4.661, 4.679, 4.624, 4.682, 4.689, 4.702, 4.709, 4.732, 4.664, 4.693], "neighbours": {"Sb": {"Sb": {"number": 0.001, "distance_angstrom": 3.226}, "Se": {"number": 3.149, "distance_angstrom": 2.66}}, "Si": {"Se": {"number": 4.0, "distance_angstrom": 2.286}}, "Se": {"Sb": {"number": 1.02, "distance_angstrom": 2.66}, "Si": {"number": 0.338, "distance_angstrom": 2.286}, "Se": {"number": 0.676, "distance_angstrom": 2.362}}}, "small_cells": {"asked": 6, "relaxed": 6, "with_hse06": 6, "whose_relaxation_ended_early": 0, "with_crystalline_order": 0}, "second_potentials_density_g_per_cm3": {"mean": 4.606, "standard_error": 0.008}, "notes_on_the_results": {"why_null": "Values of r2scan_gap_ev and hse06_gap_ev that aren't known to be sound are left out."}, "run_times": ["the first learned potential's quench at 0.5 K/ps in LAMMPS, 4 melts to a run, 4 runs (400 atoms): 6,261 to 7,313 s each on 4 vCPUs (AMD EPYC).", "the second learned potential's quench at 0.5 K/ps in LAMMPS, 16 melts to a run: 4,612 s on 16 vCPUs (Intel Xeon).", "the second learned potential's quench of small cells in LAMMPS, 6 cells to a run: 125 s on 8 vCPUs (AMD EPYC).", "r²SCAN-D3 relaxation of the atoms in the DFT code, 6 cells to a run: 480 s on 16 vCPUs (Intel Xeon).", "HSE06 single point, 6 cells to a run: 160 s on 16 vCPUs (Intel Xeon).", "r²SCAN-D3 single point, 6 cells to a run: 150 s on 16 vCPUs (Intel Xeon)."]}